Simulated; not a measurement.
{"formula": "C5H6N3NaO7", "space_group": "P2_1/m", "property": "surface energy and band edges", "of": {"face": "(1 0 1)", "termination": "Na, with H2N at 0.38 Å beneath it as cut"}, "method": {"name": "r²SCAN+rVV10 on a slab, with HSE06 for the band edges that are marked so", "program": "dft", "known_error": "In our tests on ten faces, ionisation energies were on average 0.4 eV off in HSE06 and 0.8 in r²SCAN, and up to 1.1 and 1.7 too low (MgO), and seven faces' affinities 0.3 and 0.4 eV off on average, and up to 0.9 and 1.2; the surface energy is untested."}, "notes": ["Layers, chains or molecules can stay where the learned potential left them, with forces under the limit, so the outer atoms' moves are unsure.", "The cut breaks 4.2 Na–O (2.39 to 2.58 Å) bonds per nm², for the two new faces together.", "The slab is bare and stoichiometric. A learned potential (PET-OMat) chose its cut and starting positions, from which r²SCAN+rVV10 relaxed it, with its middle held. A reconstruction may have been missed.", "The remaining notes are on the crystal's structure and ground state.", "The gap in r²SCAN+rVV10 is typically 20 to 30% too narrow, by our tests."], "structure": {"cell": {"a": 3.493, "b": 13.997, "c": 8.88, "beta": 103.92}, "sites": [["Na", "2e", 0.0243, 0.25, 0.3265], ["C", "2e", 0.3023, 0.25, 0.7515], ["C", "4f", 0.194, 0.1689, 0.9878], ["C", "4f", 0.2605, 0.1647, 0.8403], ["O", "2e", 0.3603, 0.25, 0.6191], ["O", "4f", 0.1902, 0.0017, 0.8471], ["O", "4f", 0.4271, 0.6428, 0.6109], ["O", "4f", 0.4175, 0.061, 0.662], ["N", "2e", 0.1612, 0.25, 0.0629], ["N", "4f", 0.2899, 0.0707, 0.7796], ["H", "4f", 0.1724, 0.1027, 0.0484], ["H", "4f", 0.4594, 0.6477, 0.5055], ["H", "4f", 0.419, 0.5748, 0.6311]], "relaxed_in": "r²SCAN+rVV10", "starting_structure": "a measured one from the Crystallography Open Database", "slab": {"atoms": 264, "thickness_A": 17.5, "surface_cell": {"a": 10.29, "b": 14.0, "gamma": 90.0}}}, "values": {"surface_energy_J_per_m2": 0.2, "ionisation_energy_eV": 6.51, "electron_affinity_eV": 4.24, "ionisation_energy_hse06_eV": 7.13, "electron_affinity_hse06_eV": 3.85, "gap_at_face_eV": 2.27, "tensile_surface_stress_averaged_over_directions_N_per_m": -0.1, "outer_atoms_move_out_from_slab_middle_A": {"Na": -0.58}}, "ground_state": {"method": "r²SCAN+rVV10", "program": "dft", "energy_above_hull_meV_per_atom": 450, "magnetic_order": "none"}, "notes_on_the_results": {"notes": ["The remaining notes are on the crystal's structure and ground state.", "Its volume ends 8% smaller than in the measured structure from which it began. The calculation leaves out thermal and zero-point expansion."]}, "run_times": {"this_property": ["The learned potential PET-OMat, first guess at the structure, which DFT may not use (44 atoms): 18 s on 4 vCPUs (AMD EPYC).", "The learned potential PET-OMat, screening and relaxations of candidate slabs, 5 runs: from 10 s (at most 128 atoms) to 29 min (at most 200 atoms, 10 faces) on 16 vCPUs (AMD EPYC), summing to 55 min.", "r²SCAN+rVV10 relaxation in a fixed cell, 7 runs (cell with vacuum): from 33 s (88 atoms, 5 k-points, 9 steps) to 2.7 min (176 atoms, 4 k-points, 18 steps) on 16 vCPUs (AMD EPYC), summing to 13 min.", "r²SCAN+rVV10 single point, 13 runs: from 8 s (44 atoms, 48 k-points) to 95 s (264 atoms, 6 k-points, cell with vacuum) on 16 vCPUs (AMD EPYC), summing to 7.8 min.", "r²SCAN+rVV10 single point with band energies, 5 runs: from 8 s (44 atoms, 20 k-points, bands at 1 k-point) to 2.9 min (264 atoms, 6 k-points, bands at 14 k-points, cell with vacuum) on 16 vCPUs (AMD EPYC), summing to 6.5 min.", "HSE06 single point with band energies (44 atoms, 24 k-points, bands at 3 k-points): 35 s on 16 vCPUs (AMD EPYC).", "HSE06 single point, 3 runs (cell with vacuum): from 74 s (88 atoms, 4 k-points) to 2.0 min (176 atoms, 2 k-points) on 16 vCPUs (AMD EPYC), summing to 5.2 min.", "Together these used 24 vCPU-hours.", "These runs were for 4 cuts of its faces together."]}}